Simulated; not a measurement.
{"formula": "C6H5N2O6Rb", "space_group": "P2_1/c", "property": "Bader charges", "method": {"name": "r²SCAN+rVV10, with Bader's analysis of the density", "program": "our DFT code", "known_error": "In our tests on over 100 crystals, our DFT code's and VASP's mean charges of an element differed by 0.01 e in the median, and by about 0.3 e at most, in perchlorates, where our DFT code's match a calculation with all the electrons."}, "notes": ["Sites are numbered by element in the order of the structure's list, and are given only where an element's atoms differ by 0.05 e or more.", "A Bader charge is not an oxidation state: in a salt it's usually smaller, and in an alloy it also counts how the atoms share the space.", "Our own script averages the atoms' charges, and gives any maximum of the density on a bond between two like atoms of a non-metal or metalloid to those atoms.", "The remaining notes are on the crystal's structure and ground state.", "The gap in r²SCAN+rVV10 is typically 20 to 30% too narrow, by our tests."], "caution": "The crystal's structure or ground state is in some doubt; see the notes after the results.", "values": {"mean_charges_e": {"Rb": 0.91, "C": 0.25, "O": -0.76, "N": 0.29, "H": 0.31}, "charges_of_unlike_sites_e": {"C1": 0.95, "C2": -0.02, "C3": 0.32, "C4": -0.05, "C5": 0.27, "C6": 0.03, "O1": -0.53, "O2": -1.23, "O3": -1.23, "O4": -0.56, "O5": -0.49, "O6": -0.53, "H1": 0.13, "H2": 0.62, "H3": 0.08, "H4": 0.6, "H5": 0.13}, "mean_basin_volumes_Å3": {"Rb": 24.7, "C": 9.3, "O": 16.0, "N": 7.0, "H": 4.2}}, "structure": {"cell": {"a": 5.656, "b": 20.705, "c": 7.235, "beta": 91.57}, "sites": [["Rb", "4e", 0.186, 0.0081, 0.2339], ["C", "4e", 0.0143, 0.1445, 0.5339], ["C", "4e", 0.1018, 0.2395, 0.0734], ["C", "4e", 0.1169, 0.7238, 0.5133], ["C", "4e", 0.1641, 0.1972, 0.5941], ["C", "4e", 0.2078, 0.6644, 0.0543], ["C", "4e", 0.2686, 0.7284, 0.0793], ["O", "4e", 0.0636, 0.6157, 0.4589], ["O", "4e", 0.0776, 0.0867, 0.5542], ["O", "4e", 0.3297, 0.0389, 0.8554], ["O", "4e", 0.3599, 0.6452, 0.6362], ["O", "4e", 0.3764, 0.5633, 0.0501], ["O", "4e", 0.4794, 0.1334, 0.2562], ["N", "4e", 0.1834, 0.6583, 0.5366], ["N", "4e", 0.377, 0.6174, 0.1196], ["H", "4e", 0.2172, 0.201, 0.1221], ["H", "4e", 0.2669, 0.0571, 0.7391], ["H", "4e", 0.3314, 0.184, 0.6605], ["H", "4e", 0.4259, 0.0738, 0.9052], ["H", "4e", 0.4362, 0.7409, 0.1451]], "relaxed_in": "r²SCAN+rVV10", "starting_structure": "a measured one from the Crystallography Open Database"}, "ground_state": {"method": "r²SCAN+rVV10", "program": "our DFT code", "energy_above_hull_meV_per_atom": 477, "magnetic_order": "none"}, "notes_on_the_results": {"notes": ["The remaining notes are on the crystal's structure and ground state.", "Its volume ends 6% smaller than in the measured structure from which it began."]}, "run_times": {"this_property": ["Our DFT code, r²SCAN+rVV10 single point with Bader charges (80 atoms, 48 k-points): 57 s on 16 vCPUs (AMD EPYC)."]}}